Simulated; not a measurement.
{"formula": "HfZrNiP", "space_group": "P2_1/m", "property": "plasma frequency and Fermi velocity", "method": {"name": "r²SCAN", "program": "The DFT code and BoltzTraP2 26.3.1", "known_error": "In our tests on 28 metals, its plasma frequencies missed the measured ones by 13% in the median and were mostly too high, most of all in the magnets Fe and FeSn, at 1.7 and 2.6 times the measured."}, "notes": ["BoltzTraP2 interpolated the bands from 3216 irreducible k-points. The sums over the Fermi surface are at 300 K, without spin–orbit coupling. The plasma frequency is Drude's, unscreened. All electrons are taken to have one mean free path λ, which isn't calculated. Correlations that make electrons heavier are left out."], "structure": {"cell": {"a": 5.189, "b": 3.606, "c": 7.446, "beta": 109.66}, "sites": [["Hf", "2e", 0.2212, 0.25, 0.4293], ["Zr", "2e", 0.7157, 0.25, 0.9257], ["Ni", "2e", 0.6479, 0.25, 0.2966], ["P", "2e", 0.1426, 0.25, 0.7869]], "relaxed_in": "r²SCAN", "starting_structure": "a calculated one, made by putting other elements into a structure from the Materials Project or the Crystallography Open Database and relaxing it with the learned potential PET-OMat"}, "values": {"plasma_frequency_eV": 2.98, "rms_fermi_velocity_1e5_m_per_s": 3.49, "resistivity_times_mean_free_path_1e-16_ohm_m2": 21.2, "lowest_plasma_frequency_eV": 1.81, "highest_plasma_frequency_eV": 4.21, "resistivity_times_mean_free_path_along_best_axis_1e-16_ohm_m2": 11.8, "resistivity_times_mean_free_path_along_worst_axis_1e-16_ohm_m2": 47.6}, "ground_state": {"method": "r²SCAN", "program": "dft", "energy_above_hull_meV_per_atom": 0, "magnetic_order": "none"}, "notes_on_the_results": {"notes": ["The plasma frequency is 4.21 eV along b, 2.36 at 13° from the normal to the bc plane and 1.81 at 13° from c, with a root mean square of 2.98. On their own k-mesh, these sums have 0.46 states per eV and atom at the Fermi level.", "The resistivity times λ is 11.8 × 10⁻¹⁶ Ω m² along b, 28.1 at 6° from the normal to the bc plane and 47.6 at 6° from c, with a harmonic mean of 21.2."]}, "run_times": {"this_property": ["r²SCAN single point with band energies, 8 runs (8 atoms, 336 k-points): from 11 s (bands at 162 k-points) to 42 s (bands at 1,608 k-points) on 16 vCPUs (AMD EPYC), summing to 2.9 min.", "BoltzTraP2, band interpolation and Boltzmann transport, 3 runs (8 atoms, 6 bands): from 4 s (162 irreducible k-points) to 6 s (1,121 irreducible k-points) on 4 vCPUs (AMD EPYC), summing to 15 s.", "BoltzTraP2, band interpolation and Boltzmann transport (8 atoms, 6 bands, 3,216 irreducible k-points): 25 s on 32 vCPUs (AMD EPYC).", "Together these used 61 vCPU-minutes."]}}